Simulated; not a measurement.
{"formula": "C8H12CdN10O2", "space_group": "Cc", "property": "Bader charges", "method": {"name": "r²SCAN+rVV10, with Bader's analysis of the density", "program": "our DFT code", "known_error": "In our tests on over 100 crystals, our DFT code's and VASP's mean charges of an element differed by 0.01 e in the median, and by about 0.3 e at most, in perchlorates, where our DFT code's match a calculation with all the electrons."}, "notes": ["Sites are numbered by element in the order of the structure's list, and are given only where an element's atoms differ by 0.05 e or more.", "A Bader charge is not an oxidation state: in a salt it's usually smaller, and in an alloy it also counts how the atoms share the space.", "Our own script averages the atoms' charges, and gives any maximum of the density on a bond between two like atoms of a non-metal or metalloid to those atoms.", "The remaining notes are on the crystal's structure and ground state.", "The gap in r²SCAN+rVV10 is typically 20 to 30% too narrow, by our tests."], "caution": "The crystal's structure or ground state is in some doubt; see the notes after the results.", "values": {"mean_charges_e": {"Cd": 1.36, "C": 0.77, "O": -1.25, "N": -0.64, "H": 0.12}, "charges_of_unlike_sites_e": {"C1": 1.58, "C2": 0.0, "C3": 0.01, "C4": 1.48, "C5": 1.59, "C6": 0.01, "C7": 1.48, "C8": -0.01, "N1": -0.8, "N2": -0.77, "N3": -0.16, "N4": -0.1, "N5": -0.78, "N6": -0.09, "N7": -1.37, "N8": -0.16, "N9": -0.79, "N10": -1.38, "H1": 0.03, "H2": 0.03, "H3": 0.01, "H4": 0.05, "H5": 0.05, "H6": 0.07, "H7": 0.03, "H8": 0.52, "H9": 0.53, "H10": 0.02, "H11": 0.03, "H12": 0.03}, "mean_basin_volumes_Å3": {"Cd": 15.2, "C": 7.5, "O": 17.5, "N": 13.4, "H": 6.4}}, "structure": {"cell": {"a": 9.07, "b": 18.786, "c": 8.428, "beta": 112.75}, "sites": [["Cd", "4a", -0.0017, 0.1322, -0.0008], ["C", "4a", 0.004, 0.016, 0.698], ["C", "4a", 0.0082, 0.4379, 0.8308], ["C", "4a", 0.1598, 0.4375, 0.7918], ["C", "4a", 0.2819, 0.4856, 0.9174], ["C", "4a", 0.2849, 0.2345, 0.2862], ["C", "4a", 0.3125, 0.1751, 0.7201], ["C", "4a", 0.3298, 0.226, 0.5908], ["C", "4a", 0.4639, 0.1717, 0.8841], ["O", "4a", 0.2794, 0.4494, 0.3948], ["O", "4a", 0.3755, 0.2878, 0.6294], ["N", "4a", 0.0501, 0.0518, 0.2111], ["N", "4a", 0.0896, 0.0517, 0.8418], ["N", "4a", 0.1693, 0.057, 0.3674], ["N", "4a", 0.1927, 0.0037, 0.9452], ["N", "4a", 0.2082, 0.2095, 0.1264], ["N", "4a", 0.2292, 0.2587, 0.0212], ["N", "4a", 0.2892, 0.1985, 0.4297], ["N", "4a", 0.3156, 0.3099, 0.1131], ["N", "4a", 0.3533, 0.2966, 0.2813], ["N", "4a", 0.388, 0.4522, 0.0589], ["H", "4a", -0.0037, 0.2753, 0.4395], ["H", "4a", 0.0641, 0.3508, 0.3596], ["H", "4a", 0.0322, 0.4162, 0.9587], ["H", "4a", 0.1335, 0.4588, 0.6631], ["H", "4a", 0.2063, 0.3835, 0.7978], ["H", "4a", 0.2142, 0.1956, 0.752], ["H", "4a", 0.2785, 0.1224, 0.6636], ["H", "4a", 0.2497, 0.1462, 0.4113], ["H", "4a", 0.3706, 0.3982, 0.0701], ["H", "4a", 0.4423, 0.138, 0.9783], ["H", "4a", 0.4151, 0.094, 0.236], ["H", "4a", 0.4618, 0.0082, 0.3244]], "relaxed_in": "r²SCAN+rVV10", "starting_structure": "a measured one from the Crystallography Open Database"}, "ground_state": {"method": "r²SCAN+rVV10", "program": "our DFT code", "energy_above_hull_meV_per_atom": 193, "magnetic_order": "none"}, "notes_on_the_results": {"notes": ["The basins leave out 3% of the cell, where the density is under 0.001 electrons per bohr³.", "The remaining notes are on the crystal's structure and ground state.", "Its volume ends 6% smaller than in the measured structure from which it began."]}, "run_times": {"this_property": ["Our DFT code, r²SCAN+rVV10 single point with Bader charges (66 atoms, 60 k-points): 52 s on 16 vCPUs (AMD EPYC)."]}}